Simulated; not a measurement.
{"formula": "TaMoC", "space_group": "C2/m", "property": "orbital make-up of the electronic states", "method": {"name": "r²SCAN, with Löwdin's projections of the states", "program": "our DFT code", "known_error": "In our tests on 61 crystals, our DFT code and VASP agreed within 0.05 eV on a centre and 1 point on a share nine times in ten, but another choice of orbitals often changes a share by 10 to 60% of itself, and typically moves a centre by 0.1 eV, or by 0.3 for an early metal's d and 0.7 for a metal's p."}, "notes": ["Our DFT code projects the states on free atoms' orbitals, made orthogonal by Löwdin's method, and our own script averages over energy, so counts and shares are approximate.", "A shell's centre is the mean energy of the middle 80% of its filled states, over all its element's atoms, and its marks are the means around their 10% and 90% points. Its count includes its share of the bonds, so a formally empty shell has one too.", "Energies are from the Fermi level, and states are counted down to −17 eV. A shell may have gaps between its marks, so its centre is a mean and needn't be a level. Weight in a distant band can pull a mark far out, and the centre too.", "Densities of states are of both spins, and are converged to about 5%, except beside narrow peaks and in dips. Those at the Fermi level are averaged over about 0.1 eV, so beside a steep edge they take in its tail.", "The rest of the states lies in shells that aren't named, such as most elements' outer s, or in no orbital, as between the atoms. Most metals' empty p shells aren't projected on, so their neighbours' counts and shares take in part of that weight.", "These states are calculated without spin–orbit coupling, which would split Ta 5d."], "caution": "The crystal's structure or ground state is in some doubt; see the notes after the results.", "values": {"filled_shells": {"Ta 5d": {"electrons_per_atom": 3.8, "centre_eV": -3.45, "lower_mark_eV": -8.3, "upper_mark_eV": -1.0}, "Mo 4d": {"electrons_per_atom": 5.1, "centre_eV": -3.21, "lower_mark_eV": -7.3, "upper_mark_eV": -0.8}, "C 2p": {"electrons_per_atom": 3.2, "centre_eV": -5.37, "lower_mark_eV": -6.9, "upper_mark_eV": -3.0}}, "states_at_the_fermi_level_per_eV_per_atom": 0.37, "mean_states_per_eV_per_atom_in_ranges_from_the_fermi_level": {"−1.5 to 0 eV": 0.45, "−0.3 to 0 eV": 0.33, "0 to 0.3 eV": 0.37, "0 to 1.5 eV": 0.47}, "shares_at_the_fermi_level_percent": {"Mo 4d": 55, "Ta 5d": 37, "C 2p": 6, "the rest": 2}, "states_at_the_fermi_level_per_eV_per_atom_of_its_element": {"Ta 5d": 0.41, "Mo 4d": 0.61, "C 2p": 0.062}}, "structure": {"cell": {"a": 10.866, "b": 3.084, "c": 5.364, "beta": 118.59}, "sites": [["Ta", "4i", 0.1188, 0, 0.2951], ["Mo", "4i", 0.3681, 0, 0.1965], ["C", "4i", 0.2516, 0, 0.7461]], "relaxed_in": "r²SCAN", "starting_structure": "a calculated one from the Alexandria database"}, "ground_state": {"method": "r²SCAN", "program": "our DFT code", "energy_above_hull_meV_per_atom": 54, "magnetic_order": "none"}, "notes_on_the_results": {"notes": ["Within 1.5 eV of the Fermi level the density of states, per eV and atom and averaged over about 0.1 eV, is highest (0.86) at −1.45 eV. Within 1.5 eV of the Fermi level it is lowest (0.26) at −1.00 eV.", "The remaining notes are on the crystal's structure and ground state.", "Another structure of this formula, one built by analogy with a form of TaMoN, in space group P4/nmm, lies 50 meV per atom below the crystal."]}, "run_times": {"this_property": ["Our DFT code, r²SCAN single point with density of states (6 atoms, 1,152 k-points, 6,776-point k-mesh for the density of states): 36 s on 16 vCPUs (AMD EPYC)."]}}